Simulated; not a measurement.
{"formula": "Np3HfZr2N6", "space_group": "C2/m", "property": "Mössbauer parameters", "of": {"nucleus": "237Np"}, "method": {"name": "r²SCAN", "program": "dft", "known_error": "In our tests its isomer shifts missed 6 measured ones by 6 mm/s on average, of a range of 92."}, "notes": ["The parameters are for atoms at rest. They are calculated with harder PAW data than usual. Velocities are for the γ ray of 59.54 keV. The coupling is eQVzz, for the ground level's tabulated quadrupole moment Q of +3886 mb (Stone, IAEA, INDC(NDS)-0833, 2021). A site's number counts its element's sites in the structure's order.", "The isomer shift is against NpAl₂, from the density at the nucleus by a straight line that is fitted to the measured shifts of 6 sites. So few sites, of which only one is in a metal, make the known error itself unsure. The one of Np(VI) was missed by 16 mm/s when it was left out of the fit. We haven't compared this nucleus's calculated couplings with measured ones.", "Spin–orbit coupling is left out, which can move the gradients at and beside Np and Hf. In our tests it moved some heavy elements' by next to nothing, and Bi's in Bi₂Se₃ by over half.", "The gradients are those of the magnetic state, whose order, uneven filling of the orbitals or slight distortion can give a site a gradient or an asymmetry that the structure's symmetry forbids.", "The remaining notes are on the crystal's structure and ground state.", "A partly filled 5f shell has several states in r²SCAN, and a calculation can end in one that is up to 0.1 eV per atom above the lowest, with another gap and another ranking of the magnetic orders. In our tests, r²SCAN's volumes for metals with moments on uranium, plutonium or americium ran from 6% too small to 15% too large.", "The ground state's moments on neptunium are the spins alone, without the orbital moments that spin–orbit coupling brings. The real moments on neptunium, and their order, may be quite different, and in many such metals they vanish.", "DFT can miss strong correlation in the 5f bands of neptunium, so the real states at the Fermi level may be quite different.", "r²SCAN can give a metal moments that are too large, or that the real one lacks, and can choose the wrong order."], "structure": {"cell": {"a": 5.764, "b": 9.986, "c": 5.895, "beta": 109}, "sites": [["Np", "2a", 0, 0, 0], ["Np", "4g", 0, 0.3321, 0], ["Hf", "2d", 0, 0.5, 0.5], ["Zr", "4h", 0, 0.1665, 0.5], ["N", "4i", 0.2473, 0, 0.7244], ["N", "8j", 0.2381, 0.3361, 0.7232]], "relaxed_in": "r²SCAN", "starting_structure": "a calculated one from the Alexandria database"}, "values": {"sites": {"Np1": {"isomer_shift_mm_per_s": 2, "quadrupole_coupling_mm_per_s": null}, "Np2": {"isomer_shift_mm_per_s": 2, "quadrupole_coupling_mm_per_s": null}}, "mean_isomer_shift_mm_per_s": 2}, "ground_state": {"method": "r²SCAN", "program": "dft", "energy_above_hull_meV_per_atom": 0, "magnetic_order": "antiferromagnetic"}, "notes_on_the_results": {"notes": ["At Np1 the calculation gives a quadrupole coupling eQVzz of −48.10 mm/s, from Vzz = −24.6 at 47° to its shortest bond (to N) and η = 0.04, with Vzz in 10²¹ V/m².", "At Np2 the calculation gives a quadrupole coupling eQVzz of −47.33 mm/s, from Vzz = −24.2 at 46° to its shortest bond (to N) and η = 0.00, with Vzz in 10²¹ V/m².", "No quadrupole coupling is given as a value, since the f shell may be partly filled, and this calculation can't be relied on for which of its orbitals are filled.", "No hyperfine field is given, since at Np it usually comes mostly from the 5f electrons' orbital moment, which needs spin–orbit coupling."]}, "run_times": {"this_property": ["r²SCAN single point with electric field gradients (24 atoms, 675 k-points, spin-polarised, 800 eV cutoff): 8.3 min on 32 vCPUs (AMD EPYC).", "r²SCAN single point with electric field gradients (24 atoms, 300 k-points, spin-polarised, 800 eV cutoff): 7.2 min on 16 vCPUs (AMD EPYC).", "Together these used 6.3 vCPU-hours."]}}